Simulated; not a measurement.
{"formula": "SrScSi4N7", "space_group": "P6_3mc", "property": "spontaneous polarisation and its reversal", "method": {"name": "r²SCAN, by the Berry phase along a path from a relaxed non-polar structure, at 0 K", "program": "The DFT code, with our own scripts for that structure, the path, the branch and the barrier", "known_error": "The error of these figures isn't known, since our tests against measurement counted no such run."}, "notes": ["Of three far references that were found, DFT was given only the two that a learned potential, PET-OMat, chose after relaxing each itself. No value here is the potential's.", "The search can miss a real ferroelectric, as in our tests it did NaNO₂, which reverses by turning its groups.", "The remaining notes are on the crystal's structure and ground state.", "The gap in r²SCAN is typically 20 to 30% too narrow, by our tests."], "caution": "Some of these results are doubtful; see the notes after them.", "structure": {"cell": {"a": 5.898, "c": 9.603}, "sites": [["Sr", "2b", "1/3", "2/3", 0], ["Sc", "2b", "1/3", "2/3", 0.3727], ["Si", "2a", 0, 0, 0.4463], ["Si", "6c", 0.1737, 0.8263, 0.6826], ["N", "2a", 0, 0, 0.2546], ["N", "6c", 0.1572, 0.8428, 0.5051], ["N", "6c", 0.4921, 0.5079, 0.7393]], "relaxed_in": "r²SCAN", "starting_structure": "a calculated one from the Materials Cloud three-dimensional crystals database, as copied in the data set Massive Atomic Diversity"}, "values": {"spontaneous_polarisation_μC_per_cm2": null, "switching_barrier_upper_bound_meV_per_atom": null, "polar_well_depth_upper_bound_meV_per_atom": null, "ideal_switching_field_upper_bound_MV_per_cm": null}, "ground_state": {"method": "r²SCAN", "program": "dft", "energy_above_hull_meV_per_atom": 0, "magnetic_order": "none"}, "notes_on_the_results": {"notes": ["This run failed a check, so its figures are only in these notes, as calculated, and aren't given as values. The route that was found is so long and so high that it says little of the crystal's own polarisation.", "The polarisation came out as 146 μC/cm², along −c. The polarisation is the change from the reference, a non-polar structure halfway to the reversed crystal, on the one branch that the Berry phase follows over 10 points of a path from there to the crystal, which are interpolated and not relaxed. It is the charge that this route carries, and one that moves other atoms, or turns whole molecules, can give another size or the opposite sign.", "Relaxed with its symmetry held, the reference has space group P6_322, and came out 1161 meV per atom above the crystal.", "With its own axes and origin, it has a = 5.965 Å and c = 10.282 Å, with Sr at 2c (1/3, 2/3, 0.25), Sc at 2d (1/3, 2/3, 0.75), Si at 2b (0, 0, 0.25), Si at 6g (0.294, 0, 0), N at 2a (0, 0, 0), N at 6g (0.5815, 0, 0) and N at 6h (0.8473, 0.6946, 0.25).", "From the reference to the crystal, the crystal's sites move along the polarisation by Sr −0.02, Sc +1.21, Si1 +0.50, Si2 +0.63, N1 −0.06, N2 −0.07 and N3 +0.09 Å, measured from the mean of the N atoms.", "Barrier to reversal: 1161 meV per atom, since the reference is the top of the path. Another route could be easier.", "Ideal switching field: 189 MV/cm, from the path's steepest slope of the energy against the polarisation, with the whole crystal turning over at once. Real crystals switch at far lower fields, by moving the walls between domains, if they don't break down first.", "The path has a gap at every point that was calculated, and the reference's is 0.25 eV.", "The search found only far references, which take a large shear, or a shift of over 1.2 Å for some atom or 0.56 Å as a root mean square. A real crystal may well not switch by so long a route.", "A path with a barrier of over 300 meV per atom doesn't show that a field could reverse the crystal."]}, "run_times": {"this_property": ["The learned potential PET-OMat, screening of polarisation-switching paths (26 atoms, 3 paths): 17 s on 4 vCPUs (Intel Xeon).", "r²SCAN relaxation, 4 runs (26 atoms): from 7 s (75 k-points, 2 steps) to 25 s (32 k-points, 23 steps) on 16 vCPUs (AMD EPYC), summing to 55 s.", "r²SCAN single point (26 atoms, 196 k-points): 36 s on 4 vCPUs (AMD EPYC).", "r²SCAN single point (26 atoms, 147 k-points): 10 s on 16 vCPUs (AMD EPYC).", "r²SCAN single point with band energies (26 atoms, 81 k-points, bands at 60 k-points): 20 s on 16 vCPUs (AMD EPYC).", "r²SCAN single point with band energies (26 atoms, 81 k-points, bands at 3 k-points): 20 s on 4 vCPUs (AMD EPYC).", "r²SCAN single point with Berry-phase polarisation, 2 runs (26 atoms, 196 k-points): 81 to 85 s each on 4 vCPUs (AMD EPYC).", "r²SCAN single point with Berry-phase polarisation, 8 runs (26 atoms, 196 k-points): 32 to 48 s each on 16 vCPUs (AMD EPYC), summing to 5.2 min.", "Together these used 2.0 vCPU-hours."]}}